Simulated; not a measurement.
{"formula": "Mg2Fe3Ge4", "space_group": "Fmmm", "property": "Bader charges", "method": {"name": "r²SCAN, with Bader's analysis of the density", "program": "our DFT code", "known_error": "In our tests on over 100 crystals, our DFT code's and VASP's mean charges of an element differed by 0.01 e in the median, and by about 0.3 e at most, in perchlorates, where our DFT code's match a calculation with all the electrons."}, "notes": ["Sites are numbered by element in the order of the structure's list, and are given only where an element's atoms differ by 0.05 e or more.", "A Bader charge is not an oxidation state: in a salt it's usually smaller, and in an alloy it also counts how the atoms share the space.", "Our own script averages the atoms' charges, and gives any maximum of the density on a bond between two like atoms of a non-metal or metalloid to those atoms.", "Electrons between the atoms, as in an electride, count as an atom's unless the density has a maximum there.", "The remaining notes are on the crystal's structure and ground state.", "r²SCAN puts the magnetic metals Cr, Fe and Co too low in energy beside many of their compounds, so one that has been made can seem unstable, most of all where that element is among its competing phases.", "r²SCAN can give a metal moments that are too large, or that the real one lacks, and can choose the wrong order."], "structure": {"cell": {"a": 5.29, "b": 8.882, "c": 12.047}, "sites": [["Mg", "8i", 0, 0, 0.3788], ["Fe", "4a", 0, 0, 0], ["Fe", "8e", 0.25, 0.25, 0], ["Ge", "16m", 0, 0.1725, 0.1599]], "relaxed_in": "r²SCAN", "starting_structure": "a calculated one from the Alexandria database"}, "values": {"mean_charges_e": {"Mg": 1.61, "Fe": -0.29, "Ge": -0.59}, "charges_of_unlike_sites_e": {"Fe1": -0.18, "Fe2": -0.34}, "mean_basin_volumes_Å3": {"Mg": 6.3, "Fe": 15.0, "Ge": 21.0}}, "ground_state": {"method": "r²SCAN", "program": "our DFT code", "energy_above_hull_meV_per_atom": 153, "magnetic_order": "antiferromagnetic"}, "run_times": {"this_property": ["Our DFT code, r²SCAN single point with Bader charges (18 atoms, 336 k-points, spin-polarised): 33 s on 16 vCPUs (AMD EPYC)."]}}